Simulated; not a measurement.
{"property": "adsorption energy", "adsorbate": "W(NtBu)2(NMe2)2", "adsorbate_name": "bis(tert-butylimido)bis(dimethylamido)tungsten", "adsorbate_formula": "C12H30N4W", "surface": "bare Cu₂O(111)", "series": ["Adsorption of compounds of W on bare Cu₂O(111), changing the ligands", "Adsorption of W(NtBu)2(NMe2)2 on bare oxides, changing the oxide"], "definition": "The energy of the slab with one adsorbate, less those of the relaxed clean slab and the free adsorbate, so that a negative one means binding. It has no zero-point, thermal or spin–orbit term.", "method": "Plane-wave PAW DFT, with a dipole correction and Gaussian smearing of 0.01 eV, extrapolated to none. r²SCAN+rVV10 relaxed the slabs at a cutoff of 570 eV with the Γ point. rev-vdW-DF2, RPBE-D3, HSE06-D3 and ωB97M-V are self-consistent single points on those structures, at 510 eV (570 for ωB97M-V). D3 is the dftd3 library's, with zero damping for RPBE and Becke–Johnson damping for HSE06. The free adsorbate is in a box, at Γ, relaxed from a conformer that the learned potential OrbMol chose. The DFT code's cutoffs are the middle of a smooth edge, and its single points have its search for lower electronic states. The slab's runs have no spin, and that with the adsorbate was tested for a magnetic state.", "slab": "The slab was cut from the bulk crystal, with 4 trilayers, of which the lowest 2 are held. Its back is bare and relaxed. Its cell has 32 O and 64 Cu, and one adsorbate on one side, which is 0.81 per nm².", "search": "The learned potential PET-MAD with D3 and another learned potential proposed poses from 240 starts and 48 further moves. DFT took a few steps in 10 trials, and went on to relax 2. The search was for the whole molecule, and didn't look for its reactions, whose products may lie much lower. Starts were put in contact, so a barrier may lie between the gas and a structure here.", "known_errors": "Against 25 measured energies of small molecules on bare MgO, TiO₂ and ZnO, r²SCAN+rVV10 passed our check. It missed them by 0.12 eV on average (20% of their mean), always binding too strongly, and changes between like cases by 0.08 eV (23%). The other methods' errors in the energies were 9% in rev-vdW-DF2, 17% in RPBE-D3, 24% in HSE06-D3 and 19% in ωB97M-V. None of those adsorbates had W, so this case counts as unchecked. In 76 adsorptions of molecules on silicon and, less often, its oxide and nitride, mostly weak ones, the mean differences from our values corrected to CCSD(T) were 8% (0.05 eV) for r²SCAN+rVV10, 10% for rev-vdW-DF2, 12% for ωB97M-V, 15% for RPBE-D3 and 17% for HSE06-D3. In 70 random cases, two searches that were at least as thorough as this one differed by over 0.05 eV in five (by up to 1.2 eV, or about 50%), and in a sixth only one of them found a minimum with the molecule whole. So a lower structure is missed in a few per cent or more. In 25 cases, 1.3 to 2 times the area moved the energy by 0.02 eV on average (1%), and 0.19 at most. In 27 cases on nine crystalline faces, a slab half as thick again moved it by 0.01 eV on average (1%) and 0.08 at most, but on rutile TiO₂(110) the thickness moved it by up to 0.3 eV (12%).", "notes": ["This is the stoichiometric face, whose singly bonded Cu have sunk sideways, 1.6 Å from their sites, and move easily. A face without them may be more stable, and wasn't tried.", "Relaxed again without the adsorbate, the slab ended 0.11 eV below its first form in r²SCAN+rVV10, and the energies count from that lower one. The search was then made again on the lowered slab, and its counts are of that second one."], "adsorption_energy_eV": {"r²SCAN+rVV10": -3.49, "rev-vdW-DF2": -2.84, "RPBE-D3": -3.6, "HSE06-D3": -3.73, "ωB97M-V": -3.75}, "agreement": "The 5 functionals agree on the sign. They span 0.91 eV, or 26% of r²SCAN+rVV10's value.", "log10_of_the_desorption_rate_per_s": {"about": "Only an estimate, which takes the binding energy for the barrier. Its prefactor of 1e16 per second is assumed, and could be off by two or three powers of ten. Each 0.1 eV of error in the energy is about another, and r²SCAN+rVV10 mostly binds too strongly, so the true rate is probably higher, and may lie outside the range. A reaction may come first.", "150 °C": {"r²SCAN+rVV10": -26, "range_over_the_functionals": [-29, -18]}, "300 °C": {"r²SCAN+rVV10": -15, "range_over_the_functionals": [-17, -9]}}, "in_r²SCAN+rVV10": {"geometry": {"about": "A bond here is a distance within 0.4 Å of the sum of two covalent radii, or 0.3 Å with H.", "binding": "Its W is bonded to 1 O of the surface; 2 of its N are each bonded to 1 Cu of the surface.", "bonds_to_the_surface": {"adsorbate W (which had bonds to 4 N) to surface O (which had bonds to 3 Cu)": {"ang": [2.12], "bond_index_ICOBI": [0.43]}, "adsorbate N (which had bonds to 2 C and 1 W) to surface Cu (which had bonds to 1 O)": {"ang": [1.93, 1.94], "bond_index_ICOBI": [0.39, 0.39]}}, "height_of_its_lowest_N_over_the_outermost_O_ang": 1.38, "its_most_changed_bonds_free_and_adsorbed_ang": {"W–N": [[1.965, 2.218], [1.965, 2.204], [1.766, 1.751], [1.766, 1.768]], "C–N": [[1.45, 1.483], [1.45, 1.482], [1.45, 1.48], [1.451, 1.479]], "C–H": [[1.091, 1.103], [1.098, 1.086], [1.088, 1.097], [1.088, 1.092]]}, "largest_move_in_the_slab_but_for_H_ang": {"Cu": 1.24}, "shortest_distance_to_its_periodic_images_ang": 3.84}, "parts_of_the_energy_eV": {"straining_the_slab": 1.19, "straining_the_adsorbate": 2.45, "between_its_periodic_images_without_the_slab": -0.02, "joining_the_two_in_those_shapes": -7.11}, "rVV10's_term_within_the_whole_eV": -1.24, "bader_charges_e": {"net_on_the_adsorbate's_atoms": 0.16, "at_its_closest_bonds_before_and_after": {"adsorbate W (which had bonds to 4 N)": [2.5, 2.51], "surface O (which had bonds to 3 Cu)": [-1.07, -1.18], "adsorbate N (which had bonds to 2 C and 1 W)": [-1.22, -1.14], "surface Cu (which had bonds to 1 O)": [0.33, 0.54]}}, "dipole_of_the_free_adsorbate_debye": 0.48, "shift_of_the_vacuum_level_on_adsorption_eV": -1.19, "other_relaxed_structures": [{"binding": "Its W is bonded to 1 O of the surface; 2 of its N are each bonded to 1 Cu of the surface; 1 of its H is bonded to 1 Cu of the surface; 1 of its C is bonded to 1 Cu of the surface.", "closest_bonds": ["adsorbate W (which had bonds to 4 N) to surface O (which had bonds to 3 Cu), 2.12 Å", "adsorbate N (which had bonds to 2 C and 1 W) to surface Cu (which had bonds to 1 O), 1.95 Å"], "energy_from_the_same_zero_eV": -3.17}], "structure": {"about": "In Å, from the slab's nearest atom, with z along the outward normal.", "cell_ang": [[11.965, 0.0, 0.0], [-5.982, 10.362, 0.0], [0.0, 0.0, 33.0]], "adsorbate": ["W -2.50 0.03 2.28", "C -1.08 3.53 3.58", "C -2.51 3.07 3.26", "C -3.17 4.12 2.36", "C -3.30 2.96 4.57", "N -2.47 1.77 2.60", "H -0.49 3.65 2.68", "H -0.58 2.82 4.25", "H -1.14 4.50 4.09", "H -4.19 3.85 2.10", "H -3.17 5.09 2.86", "H -2.59 4.22 1.42", "H -2.83 2.22 5.23", "H -4.33 2.67 4.38", "H -3.30 3.93 5.08", "C -1.29 -0.49 5.89", "C -2.48 -1.18 5.21", "C -2.33 -2.70 5.30", "C -3.77 -0.74 5.90", "N -2.52 -0.81 3.82", "H -0.35 -0.82 5.45", "H -1.36 0.59 5.78", "H -1.27 -0.74 6.95", "H -3.17 -3.20 4.81", "H -1.41 -3.03 4.82", "H -2.30 -3.02 6.35", "H -3.92 0.33 5.80", "H -3.73 -0.99 6.96", "H -4.64 -1.25 5.47", "C -5.17 -1.46 2.34", "N -4.68 -0.13 1.90", "C -5.48 0.87 2.64", "H -6.22 -1.61 2.05", "H -4.57 -2.27 1.91", "H -5.10 -1.53 3.43", "H -6.55 0.70 2.44", "H -5.22 1.87 2.31", "H -5.31 0.77 3.72", "C 0.52 0.75 2.59", "N -0.35 -0.22 1.89", "C 0.10 -1.56 2.33", "H 0.36 0.70 3.67", "H 0.32 1.76 2.25", "H 1.58 0.51 2.39", "H -0.54 -2.35 1.92", "H 0.06 -1.62 3.42", "H 1.13 -1.76 2.00"], "nearest_atoms_of_the_slab": ["Cu 0.00 0.00 0.00", "Cu -5.13 0.06 0.02", "O -2.53 -1.25 0.60", "Cu -1.79 5.31 -0.44", "Cu -3.86 -2.22 -0.32", "O 0.55 3.55 0.57", "Cu -1.27 -2.32 -0.31", "O -5.89 3.38 0.44", "Cu 1.83 -2.79 -0.28", "Cu -0.98 2.94 -0.19", "Cu -7.02 -2.74 -0.19", "Cu -4.36 2.77 -0.34", "O 3.37 -2.13 0.42", "O -5.32 -3.35 -0.55", "O 0.14 -3.51 -0.56", "Cu -2.59 0.30 -0.53", "O -2.62 2.19 -0.59", "Cu 1.86 2.53 -0.13", "Cu -7.30 2.42 -0.12", "Cu -6.01 5.04 -0.25", "Cu 3.30 -0.43 -0.20", "Cu 0.63 5.22 -0.11", "O 3.23 1.37 -0.55", "O -2.79 5.26 -2.06", "O 0.37 0.15 -1.82", "O -5.70 0.11 -1.76"]}}, "orbital_levels_from_the_vacuum_eV": {"about": "A thin slab's edges differ from a thick crystal's, and may be those of either face. An empty level within 1.2 eV of the vacuum is left out.", "r²SCAN+rVV10": {"free_adsorbate": {"highest_filled": -4.67}, "clean_slab_on_the_mesh": {"highest_filled": -5.04, "lowest_empty": -4.18}, "with_the_adsorbate_on_the_mesh": {"highest_filled": -3.83, "lowest_empty": -2.9, "shares_of_those_on_the_adsorbate": [0.0, 0.01]}}, "HSE06": {"free_adsorbate": {"highest_filled": -5.24}, "clean_slab_on_the_mesh": {"highest_filled": -5.63, "lowest_empty": -3.61}, "with_the_adsorbate_on_the_mesh": {"highest_filled": -4.54, "lowest_empty": -2.45, "shares_of_those_on_the_adsorbate": [0.01, 0.01]}}}, "runs_below": "They are those on the slab with its adsorbate, and any that ran out of memory. The references' had like inputs, and are left out with their warnings. The first steps were stopped after six on purpose, which the DFT code can call a failure.", "run_times": ["relaxations with a learned potential, and not DFT, 2 runs (143 atoms): 57 to 64 s each on one shared H100.", "search for poses with the learned potential PET-MAD-S 1.6.0 and D3, 2 runs (143 atoms): 2,076 to 2,846 s each on 16 vCPUs (AMD EPYC).", "r²SCAN+rVV10 first steps from several poses in the DFT code, 6 runs (143 atoms): 331 to 1,074 s each on 8 vCPUs (AMD EPYC, Intel Xeon).", "r²SCAN+rVV10 relaxation, 6 runs (143 atoms): 209 to 872 s each on 8 vCPUs (AMD EPYC, Intel Xeon).", "run in the DFT code that needed more memory, 6 runs: 245 to 1,997 s each on 8 vCPUs (AMD EPYC, Intel Xeon).", "r²SCAN+rVV10 single point, 4 runs (143 atoms): 361 to 1,142 s each on 16 vCPUs (AMD EPYC, Intel Xeon).", "rev-vdW-DF2 and RPBE single points (143 atoms): 76 s on 8 vCPUs (AMD EPYC).", "HSE06 single point (143 atoms): 1,094 s on 8 vCPUs (AMD EPYC).", "ωB97M-V single point (143 atoms): 1,699 s on 16 vCPUs (AMD EPYC)."]}